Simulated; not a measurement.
{"formula": "ScFe2", "space_group": "P6_3/mmc", "property": "electric field gradients and quadrupole couplings", "method": {"name": "r²SCAN", "program": "dft", "known_error": "In our tests on 74 crystals, none a known magnet or with a U, 83 quadrupole couplings lay typically 10% from the measured ones, but small ones can be far off, and in four salts with nearly degenerate d orbitals Fe's Mössbauer splittings were mostly 1.6 to 3 times too large."}, "notes": ["The gradients are for atoms at rest. Vzz is the tensor's principal value of largest size. A coupling is the size of eQVzz/h, for the isotope's tabulated quadrupole moment Q (Stone, IAEA, INDC(NDS)-0833, 2021). A site's number counts its element's sites in the structure's order.", "The gradients are those of the magnetic state, whose order, uneven filling of the orbitals or slight distortion can give a site a gradient or an asymmetry that the structure's symmetry forbids. Where it makes a site's atoms differ, the largest is given. An NQR line leaves out the hyperfine field of that order, which would split it.", "The remaining notes are on the crystal's structure and ground state.", "r²SCAN puts the magnetic metals Cr, Fe and Co too low in energy beside many of their compounds, so one that has been made can seem unstable, most of all where that element is among its competing phases.", "r²SCAN can give a metal moments that are too large, or that the real one lacks, and can choose the wrong order."], "caution": "Some of these results are doubtful; see the notes after them.", "values": {"sites": {"Sc1": {"Vzz_1e21_V_per_m2": 0.05, "asymmetry": 0.0, "Vzz_axis": "along c (towards a neighbouring Sc)", "isotope": "45Sc", "quadrupole_coupling_size_MHz": 0.276, "highest_NQR_line_MHz": 0.059}, "Sc2": {"Vzz_1e21_V_per_m2": -0.04}, "Fe1": {"Vzz_1e21_V_per_m2": -5.18, "asymmetry": 0.0}, "Fe2": {"Vzz_1e21_V_per_m2": -5.72, "asymmetry": 0.03}, "Fe3": {"Vzz_1e21_V_per_m2": -4.62, "asymmetry": 0.08}}}, "structure": {"cell": {"a": 4.981, "c": 16.254}, "sites": [["Sc", "4e", 0, 0, 0.0935], ["Sc", "4f", "1/3", "2/3", 0.1563], ["Fe", "4f", "1/3", "2/3", 0.6243], ["Fe", "6g", 0.5, 0, 0], ["Fe", "6h", 0.8335, 0.667, 0.25]], "relaxed_in": "r²SCAN", "starting_structure": "a calculated one from the Materials Project"}, "ground_state": {"method": "r²SCAN", "program": "dft", "energy_above_hull_meV_per_atom": 8, "magnetic_order": "ferrimagnetic"}, "notes_on_the_results": {"notes": ["At Fe1, Fe2 and Fe3, a coarser mesh of k-points may change the gradient by up to a quarter, or by 0.04 × 10²¹ V/m² where it is small.", "At Sc2 the asymmetry comes out as 0.00, with Vzz along c (towards a neighbouring Sc), and 45Sc's coupling and highest NQR line as 0.205 and 0.044 MHz. Only Vzz is given as a value, and it shows only that the gradient is near zero, since in a metal so small a one may be mostly the k-mesh's noise.", "The remaining notes are on the crystal's structure and ground state.", "The crystal lies 8 meV per atom above another structure of this formula, a measured one (COD 1523284) in space group Fd-3m."]}, "run_times": {"this_property": ["r²SCAN single point with electric field gradients, 2 runs (24 atoms, spin-polarised): 62 s (300 k-points) and 85 s (676 k-points) on 16 vCPUs (AMD EPYC)."]}}